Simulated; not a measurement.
{"material": "amorphous Si₃N₄", "defect": "Y in place of Si", "method": "These results are calculated by density functional theory, in the hybrid HSE06 unless a key names another functional. The film is modelled by 6 periodic cells, with no surface, which were chosen from 32 for a low energy, a wide gap and few dangling bonds. First learned NEP potentials quenched them from the melt at about 20 K/ps and a chosen density, with springs against gas molecules, and the learned PET-MAD-S 1.6 annealed those. r²SCAN then aged each by keeping whichever of over 100 local disturbances lowered it, and r²SCAN+rVV10 relaxed it to zero stress. Plain r²SCAN then relaxed its atoms once more. Each site is a random Si atom of a cell. The film only relaxes about the defect, and isn't melted or annealed with it, so an impurity that was there during growth may be bonded otherwise. Our plane-wave PAW DFT code relaxed each charge at fixed volume and spin, first in r²SCAN (500 eV) from distorted starts and from the neighbouring charges' structures, and then in HSE06 (450 eV) from the best of those, at Γ. Spin–orbit coupling and zero-point motion are left out. Charged cells have Kumagai and Oba's correction, and vertical levels that of Gake et al., both in our own code, with the film's dielectric constants from perturbation theory in r²SCAN, at Γ in one to three of its cells.", "known_error": "In our tests, mostly on vacancies, H and main-group guests in oxides and nitrides, a site's thermodynamic level in HSE06 moved by 0.05 eV in VASP at the same structures (root mean square), by 0.2 in a cell four times as large, and by 0.2 with 60% more starts, which moved a mean of six sites by 0.1. Most hardly moved, and a few by 1 eV or more. Those starts moved HSE06's vertical levels by 0.4 eV, and formation energies in both HSE06 and r²SCAN by 0.2, apart from two sites in Si₃N₄. Where we compared them, HSE06's gaps of such cells lay from about 1.5 eV under measured ones (SiO₂ and AlN) to about 1 over (Nb₂O₅), so whether a level near an edge is in a real film's gap isn't settled.", "check_against_measurements": "We found no measured level of an identified defect in an amorphous nitride. In HSE06, eleven vertical levels in amorphous oxides were 0.9 eV from measured absorption, photoemission and detrapping energies (root mean square), which misses our bar of 0.6, though an absorption also has the attraction that these leave out. The error in a change was 1.2 eV, against 2.1 for predicting none. HSE06's thermodynamic levels in two silicate glasses failed against redox potentials in melts: under 80% of pairs were in order, and changes were worse than predicting none. A melt compensates each charge and these cells don't, and the errors follow the defect's charge, by about 1 eV for each unit.", "definitions": "A level is the Fermi level at which two relaxed charges are equal in energy, whatever barrier lies between them. A vertical level keeps the atoms of its first charge, and has no attraction between electron and hole. Each method's edges are its own highest filled and lowest empty levels of the same cell with nothing added. They can be tail states, and they and the film's own traps can lie on the miscoordinated atoms that a fast quench leaves. U is the level at which a charge gains an electron less that at which it loses one. It is given only at sites where every carrier is on or beside the defect, and the spin on the Y changes in both steps with no bond between anions made or broken, so its mean needn't be the difference of the mean levels. A carrier counts as spread if under about half of it lies in a sphere of 15 atoms' volume. So small a cell can't hold a shallow, hydrogen-like state. A state with no unpaired electron is spin-restricted. Each method has its own state of each charge, which is the lowest that it found, except that one with a spread carrier has to be 0.7 eV lower to count, and one with a carrier trapped elsewhere 0.5 eV. Charges that weren't tried can be lower, as the film itself can trap further carriers. A bond is any contact within 0.45 Å of the covalent radii's sum that no third atom bridges at over 80°. Formation energies have the Fermi level at the method's own valence edge, and exchange atoms with hcp Y and Si. They leave out what the glass itself gained, where undoing the defect shows a gain. If the Y held all the change, its formal valence would be the charge plus 4. An atom's spin or share is that in its Voronoi cell.", "charges_tried": ["0", "−1"], "site": "3 of 6", "place_angstrom": [5.98, 10.22, 9.72], "bonds_of_the_Si_that_was_there_in_r2scan": "N at 1.71, N at 1.73, N at 1.74, N at 1.88 Å", "the_host_cells_atoms_by_number_of_bonds_in_r2scan": {"N": {"2": 2, "3": 58, "4": 4}, "Si": {"4": 46, "5": 2}}, "structure_before_relaxing_made_from_the_r2scan_host": {"lattice_angstrom": [[10.363, -0.041, -0.136], [-0.044, 10.863, -0.003], [-0.137, -0.004, 10.615]], "positions_angstrom": {"N1": [3.04, 2.51, 8.43], "N2": [-0.09, 9.05, 1.24], "N3": [1.96, 9.87, 6.26], "N4": [-0.07, 11.38, 4.75], "N5": [0.28, 3.41, 8.57], "N6": [6.81, 1.57, 6.49], "N7": [0.49, 6.35, 8.91], "N8": [5.92, 7.85, 3.99], "N9": [4.31, 0.57, 6.84], "N10": [3.05, 3.86, 4.14], "N11": [4.93, 1.54, 4.39], "N12": [10.06, 4.34, 0.41], "N13": [9.51, 6.53, 1.94], "N14": [2.11, 1.58, 4.83], "N15": [7.26, 5.48, 0.38], "N16": [8.99, 7.84, 4.51], "N17": [4.69, 0.67, 9.92], "N18": [4.78, 9.0, 10.05], "N19": [0.64, 0.8, 7.42], "N20": [9.69, 5.72, 6.24], "N21": [2.15, 7.24, 5.91], "N22": [6.83, 2.34, 9.8], "N23": [4.6, 6.34, 0.4], "N24": [0.63, 3.12, 2.92], "N25": [9.13, 1.8, 0.97], "N26": [2.05, 4.66, 6.71], "N27": [8.69, 7.51, 9.84], "N28": [7.23, 5.23, 6.66], "N29": [8.1, 3.93, 2.38], "N30": [4.66, 8.51, 6.81], "N31": [4.69, 3.41, 6.43], "N32": [3.4, 6.92, 8.5], "N33": [0.88, 5.75, 4.14], "N34": [4.54, 5.79, 5.53], "N35": [4.69, 3.61, 0.44], "N36": [1.81, 2.39, 0.62], "N37": [10.05, 8.76, 7.19], "N38": [7.55, 8.2, 1.79], "N39": [2.55, 10.18, 0.77], "N40": [6.65, 3.65, 4.76], "N41": [8.69, -0.62, 2.88], "N42": [6.31, 1.79, 1.8], "N43": [3.6, 1.41, 2.37], "N44": [8.1, 1.71, 3.92], "N45": [7.56, 7.81, 6.54], "N46": [8.73, 0.95, 8.56], "N47": [0.87, 8.62, 3.64], "N48": [9.04, 2.95, 6.47], "N49": [3.75, 7.38, 2.89], "N50": [0.96, 0.48, 2.42], "N51": [7.62, 5.99, 4.08], "N52": [3.59, 9.48, 4.52], "N53": [2.67, 10.45, 8.66], "N54": [5.63, 10.14, 2.57], "N55": [8.56, 5.0, 8.76], "N56": [6.17, 7.05, 8.76], "N57": [2.23, 7.42, 0.35], "N58": [7.39, 10.55, 0.2], "N59": [5.56, 5.2, 2.7], "N60": [2.22, 4.71, 9.71], "N61": [8.18, 10.38, 5.86], "N62": [0.71, 9.08, 9.41], "N63": [2.53, 4.99, 1.76], "N64": [6.62, 9.94, 8.14], "Si65": [9.86, 1.98, 7.73], "Si66": [3.51, 10.14, 10.1], "Si67": [7.54, 6.21, 9.46], "Si68": [3.42, 2.16, 3.93], "Si69": [7.61, 0.29, 7.33], "Si70": [-0.07, 7.1, 3.56], "Si71": [3.61, 1.02, 8.36], "Si72": [1.25, 0.56, 5.87], "Si73": [4.93, 6.43, 3.76], "Si74": [6.28, 8.32, 7.52], "Si75": [1.0, 5.84, 5.91], "Si76": [5.22, 0.94, 2.8], "Si77": [3.81, 9.92, 6.21], "Si78": [7.52, 7.58, 3.44], "Si79": [2.05, 8.69, 4.9], "Si80": [8.7, 0.21, 4.36], "Si81": [7.75, 2.52, 5.39], "Si82": [1.98, 3.71, 8.28], "Si83": [2.07, 6.41, 9.5], "Si84": [8.74, 4.54, 7.14], "Si85": [10.15, 4.77, 9.37], "Si86": [2.92, 3.82, 0.46], "Si87": [9.01, 7.86, 0.9], "Si88": [2.27, 0.89, 1.43], "Si89": [0.0, 9.91, 2.71], "Si90": [6.99, 4.6, 3.44], "Si91": [5.61, 5.08, 0.93], "Si92": [0.8, 1.6, 3.7], "Si93": [5.21, 1.77, 6.05], "Si94": [1.71, 4.5, 3.22], "Si95": [7.26, 9.9, 1.81], "Si96": [1.07, 9.98, 7.97], "Si97": [3.63, 7.11, 6.8], "Si98": [0.2, 2.86, 1.2], "Si99": [5.88, 4.57, 6.0], "Si100": [3.42, 4.32, 5.73], "Si101": [7.94, 2.22, 2.23], "Si102": [5.66, 2.2, 0.15], "Si103": [3.22, 6.58, 1.46], "Si104": [8.75, 5.05, 1.27], "Si105": [8.83, 8.81, 6.04], "Si106": [4.71, 7.31, 9.63], "Si107": [1.38, 8.93, 0.37], "Si108": [10.0, 7.84, 8.69], "Si109": [8.15, 6.4, 5.68], "Si110": [8.03, 1.26, 10.16], "Si111": [4.7, 8.87, 3.36], "Y112": [5.98, 10.22, 9.72]}}, "gap_in_hse06_ev": 4.19, "gap_in_r2scan_ev": 3.3, "levels": [{"charges": "0/−1", "above_valence_edge_in_hse06_ev": 1.26, "below_conduction_edge_in_hse06_ev": 2.93, "above_valence_edge_in_r2scan_ev": 0.69, "notes_on_hse06": ["Here a carrier lies mainly on the film's atoms beyond the defect's first neighbours at charge 0, in a trap that the film has anyway or that the defect made."]}], "states_in_hse06": [{"charge": "0", "unpaired_electrons": 1, "carriers": "some trapped elsewhere in the film", "lowest_of_the_charges_tried_at_fermi_levels": "below 1.26 eV", "formation_energy_in_r2scan_ev": 0.78, "bonds_of_the_added_Y": "N at 2.10, N at 2.15, N at 2.17, N at 2.46, N at 2.47, N at 2.67 Å", "atoms_with_most_spin": [{"atom": "N22", "spin": 0.81, "from_the_added_atom_angstrom": 4.2, "bonds": "Si at 1.72, Si at 1.73 Å"}], "other_minima": [{"uncorrected_energy_over_this_in_hse06_ev": 0.81, "unpaired_electrons": 1, "carriers": "on or beside the defect"}], "unpaired_electrons_tried_in_either_method": [1], "starts": {"HSE06": 4, "r²SCAN": 11}, "largest_force_ev_per_angstrom": 0.031, "relaxed_positions_of_atoms_that_moved_over_0.15_angstrom": {"N1": [2.92, 2.5, 8.24], "N4": [-0.04, 11.55, 4.82], "N17": [4.47, 0.87, 9.97], "N18": [4.57, 8.83, 10.1], "N22": [6.87, 2.4, 9.99], "N32": [3.34, 6.79, 8.43], "N41": [8.83, -0.68, 3.02], "N58": [7.65, 10.69, 0.49], "N64": [6.69, 9.8, 7.95], "Si74": [6.24, 8.28, 7.36], "Si95": [7.4, 10.0, 1.99], "Si102": [5.52, 2.11, 0.19], "Si106": [4.57, 7.25, 9.57], "Y112": [6.71, 9.11, 9.98]}}, {"charge": "−1", "unpaired_electrons": 0, "lowest_of_the_charges_tried_at_fermi_levels": "above 1.26 eV", "formation_energy_in_r2scan_ev": 1.47, "correction_included_in_hse06_ev": 0.02, "bonds_of_the_added_Y": "N at 2.09, N at 2.14, N at 2.18, N at 2.48, N at 2.48, N at 2.69 Å", "other_minima": [{"uncorrected_energy_over_this_in_hse06_ev": 0.14, "unpaired_electrons": 0}], "unpaired_electrons_tried_in_either_method": [0], "starts": {"HSE06": 2, "r²SCAN": 7}, "largest_force_ev_per_angstrom": 0.016, "relaxed_positions_of_atoms_that_moved_over_0.15_angstrom": {"N1": [2.9, 2.49, 8.22], "N4": [-0.04, 11.54, 4.82], "N17": [4.41, 0.88, 10.02], "N18": [4.58, 8.84, 10.11], "N41": [8.83, -0.68, 3.02], "N58": [7.64, 10.72, 0.49], "N64": [6.69, 9.81, 7.93], "Si74": [6.24, 8.29, 7.36], "Si95": [7.39, 10.02, 1.98], "Y112": [6.73, 9.14, 9.97]}}]}